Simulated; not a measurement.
{"formula": "KAlSe2", "space_group": "C2/c", "property": "spin–orbit splittings at the band edges", "method": {"name": "r²SCAN with spin–orbit coupling", "program": "dft", "known_error": "In our tests on 11 semiconductors with no atom heavier than tellurium, r²SCAN's split-off energies were typically 5% under the measured ones (in Carrier and Wei, arXiv:cond-mat/0403409), while its gaps are usually too narrow, and its spin splittings have had only one test against measurement (Sakano et al., arXiv:1205.3005)."}, "notes": ["The bands, and so the gap, were made self-consistent with spin–orbit coupling, with no atom moved.", "The crystal has an inversion, which with time reversal keeps every level twofold, so no band's spins are split.", "Coordinates of k are in the reciprocal axes of the conventional cell.", "The remaining notes are on the crystal's structure and ground state.", "The gap in r²SCAN+rVV10 is typically 20 to 30% too narrow, by our tests."], "structure": {"cell": {"a": 7.972, "b": 11.031, "c": 6.063, "beta": 119.36}, "sites": [["K", "4e", 0, 0.1333, 0.25], ["Al", "4e", 0, 0.5065, 0.25], ["Se", "8f", 0.1939, 0.385, 0.1342]], "relaxed_in": "r²SCAN+rVV10", "starting_structure": "a calculated one from the Alexandria database"}, "values": {"r²SCAN_gap_without_the_coupling_eV": 3.4, "r²SCAN_gap_with_the_coupling_eV": 3.39, "valence_top_at": "near k = (0, 0.33, 0)", "conduction_bottom_at": "Γ", "valence_spin_splitting_meV": 0, "valence_spin_splitting_coefficient_α_eV_Å": 0, "conduction_spin_splitting_meV": 0, "conduction_spin_splitting_coefficient_α_eV_Å": 0}, "ground_state": {"method": "r²SCAN+rVV10", "program": "dft", "energy_above_hull_meV_per_atom": 34, "magnetic_order": "none"}, "notes_on_the_results": {"notes": ["Without the coupling, neither edge is a threefold level that lies clear of the other bands, so no split-off energy is given.", "The remaining notes are on the crystal's structure and ground state.", "The crystal lies 34 meV per atom above another structure of this formula, one from the Materials Project in space group C2/c too but with its atoms arranged differently."]}, "run_times": {"this_property": ["r²SCAN single point, 2 runs (8 atoms): 14 s (45 k-points) and 31 s (160 k-points) on 4 vCPUs (Intel Xeon).", "r²SCAN single point with band energies, 2 runs (8 atoms, 45 k-points): 23 s (bands at 15 k-points) and 51 s (bands at 98 k-points) on 4 vCPUs (Intel Xeon).", "r²SCAN+SOC single point with band energies (8 atoms, 45 k-points, with a search for the band edges over many further k-points): 23 s on 16 vCPUs (Intel Xeon).", "Together these used 14 vCPU-minutes."]}}